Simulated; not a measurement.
{"formula": "Mn3Fe8Si5", "space_group": "Pm-3m", "property": "magnetic moments under pressure", "method": {"name": "r²SCAN, from cells of slightly less and more volume with the shape and atoms relaxed, at 0 K", "program": "dft", "known_error": "In our tests of r²SCAN on three strongly magnetic metals, the net moment's fall with pressure was within 12% of the measured one in two of them, but three times too small in YFe₂, and in 29 crystals whose d ln m/d ln V was 1 or more, another meta-GGA found no magnetic order in half, and typically differed by a factor of two in the rest."}, "notes": ["The remaining notes are on the crystal's structure and ground state.", "r²SCAN puts the magnetic metals Cr, Fe and Co too low in energy beside many of their compounds, so one that has been made can seem unstable, most of all where that element is among its competing phases.", "r²SCAN can give a metal moments that are too large, or that the real one lacks, and can choose the wrong order."], "caution": "The crystal's structure or ground state is in some doubt; see the notes after the results.", "structure": {"cell": {"a": 5.539}, "sites": [["Mn", "3c", 0, 0.5, 0.5], ["Fe", "8g", 0.2459, 0.2459, 0.2459], ["Si", "1a", 0, 0, 0], ["Si", "1b", 0.5, 0.5, 0.5], ["Si", "3d", 0.5, 0, 0]], "relaxed_in": "r²SCAN", "starting_structure": "a calculated one, made by putting other elements into a structure from the Materials Project or the Crystallography Open Database and relaxing it with the learned potential PET-OMat"}, "values": {"log_moment_slope_with_log_volume": 2.0, "hydrostatic_bulk_modulus_GPa": 235}, "ground_state": {"method": "r²SCAN", "program": "dft", "energy_above_hull_meV_per_atom": 86, "magnetic_order": "antiferromagnetic"}, "notes_on_the_results": {"notes": ["With 2% less and more volume (steps of 0.02 in ln V), and the shape and atoms relaxed, in the same magnetic order, the pressure changes by +4.96 and −4.43 GPa, which is a bulk modulus of 235 GPa.", "The integral of the spin density's size, which is 0.93 μB per atom, changes by −3.71% when squeezed and by +4.27% when stretched, so d ln m/d ln V is 2.00.", "The remaining notes are on the crystal's structure and ground state.", "In its magnetic order, a distortion shifts atoms by up to 0.02 Å, which is averaged out in the structure that is given."]}, "run_times": {"this_property": ["r²SCAN relaxation in a fixed cell, 5 runs (32 atoms, 320 k-points, spin-polarised): from 78 s (1 step) to 3.0 min (3 steps) on 16 vCPUs (AMD EPYC), summing to 12 min."]}}